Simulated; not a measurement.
{"property": "binding of a point defect to a dislocation", "host": "SiC", "host_structure": "4H", "dislocation": "basal 30° Shockley partial", "burgers_vector": "1/3⟨1-100⟩, 1.78 Å long", "line": "⟨11-20⟩", "glide_plane": "(0001)", "core": "C core", "form": "glide set, with its core atoms paired along the line", "defect": "Nb in place of Si", "series": ["Substitutes for Si, and its vacancy, at the basal 30° Shockley partial (C core) in 4H-SiC, by defect", "Nb in place of Si at the dislocations of 4H-SiC, by dislocation"], "definition": "The defect's energy in the perfect crystal less that at its best place found at the core, each over the same cell without it, so that a positive value means attraction. The defect is defined by the atoms added and removed, and may take any shape. The main value has the Fermi level at the middle of each method's own gap, and on each side the charge that HSE06 makes stable there, among those found. The cores' own bands keep their filling.", "cell": "A periodic cell of 896 atoms, 12.3 Å long along the line, has two straight dislocations of opposite sign, joined by a ribbon of single Shockley stacking fault. Each lies 17 Å from the nearest other, and the cell was strained to cancel its mean stress, except along the line. The two cores are chemically unlike. One dislocation takes the defect.", "method": "Plane-wave PAW DFT in our DFT code, at 0 K, with no vibrations or spin–orbit coupling. Every run has a cutoff of 330 eV (the middle of its fade, and below the program's default for many elements) and Gaussian smearing of 0.01 eV. r²SCAN relaxed the structures, at its own lattice. The values in HSE06 and a dielectric-dependent r²SCAN hybrid (15.1% exact exchange, which is 1/ε∞ in r²SCAN) are single points on those. Each supercell's energy follows our DFT code's search for lower electronic states, magnetic ones included. The reference is a perfect supercell of 896 atoms with the same length along the line. Forces are under 0.02 eV/Å, at the k-point (¼, ¼, ¼). Charged cells have Kumagai and Oba's correction, with r²SCAN's static permittivity (a mean of 10.0), and the two cells are aligned by the potential at the atoms farthest from the cores. A charge counts only where our own test finds its carriers bound to the defect, and not spread through the cell or along a core. A carrier that only a hybrid's own relaxation would trap is missed.", "search": "At the core the learned potential PET-MAD made 68 relaxations, from unlike sites and from random leaps. At each charge of the main search another learned potential relaxed 48 starts. DFT relaxed 23 structures: the lowest of those and some sites picked for their strain or bonding, and at other charges its own lowest. The perfect crystal was searched likewise, with 6 in DFT.", "known_errors": "This kind of calculation missed its small check against measurements. In Si, r²SCAN binds neutral O 44% and neutral B 90% more strongly than measured, and neutral Au 53% more weakly, though measurements average over sites. A weaker check of sites, mostly against images of nitride alloys, passed with 9 of 10: in eight cases in GaN, AlN and diamond (four from one experiment) r²SCAN puts the solute on the observed side of the core, as its size alone would, and in GaN it picks the dislocation that gathers more Al, but not the one that gathers more Mg. Binding energies in other hosts, and the charge levels, are unchecked. In 15 repeats, a cell with 1.8 times the atoms changed r²SCAN's binding by 0.025 eV (3%) on average, and by up to 0.08 eV (20%) for a charged dopant in GaAs. In 5, a longer line changed it by 0.016 eV (1%) on average. In 29 random cases, two searches from different seeds, one twice as wide and neither with exchanges of atoms, gave main values within 0.05 eV in 25. For a vacancy and an interstitial in SiC they differed by 0.6 and 0.7 eV (19 and 66%). In 6 cases the energy at some charge differed by over 0.1 eV, so the other charges and the levels are less sure. On 67 bindings in 14 semiconductors, r²SCAN in VASP differed by 0.024 eV (2%) on average, and at most by 0.18 eV (43%), for Cu in InP. That leaves out five in which VASP ended in another spin state, and those in which it gave no value. In 58 tests of r²SCAN, PBEsol and RPBE on small cells, these settings gave forces within 0.5% of those at 600 eV with the default cores.", "doubts": ["Some of these results are doubtful; see the notes after them."], "charge": {"at_the_core": 0, "in_the_perfect_crystal": 1}, "binding_energy_eV": {"r²SCAN": 1.45, "HSE06": 1.07, "dielectric-dependent r²SCAN hybrid": 1.4}, "agreement": "All find attraction. They span 0.38 eV, or 29% of their mean size.", "by_charge": {"+1": {"r²SCAN at the core": "4 C at 1.99–2.11 Å, 0.0 μB", "r²SCAN in the perfect crystal": "4 C at 2.02–2.04 Å, 0.0 μB", "binding_eV": {"r²SCAN": 0.8, "HSE06": 0.79}}, "0": {"r²SCAN at the core": "4 C at 2.04–2.15 Å, 1.0 μB", "r²SCAN in the perfect crystal": "4 C at 2.04–2.12 Å, 1.0 μB", "binding_eV": {"r²SCAN": 1.93, "HSE06": 1.59}}, "−1": {"r²SCAN at the core": "5 C at 2.04–2.54 Å, 0.0 μB", "r²SCAN in the perfect crystal": "4 C at 2.09–2.22 Å, 2.0 μB", "binding_eV": {"r²SCAN": 3.02, "HSE06": 2.72}}, "−2": {"r²SCAN at the core": "5 C at 2.06–2.47 Å, 1.0 μB, but not stable while the clean core is neutral, so the core itself may hold these carriers", "r²SCAN in the perfect crystal": "not calculated"}}, "charge_levels": {"about": "Transitions between the charges that count, in eV above the perfect crystal's valence edge, so with no shallow, hydrogen-like ones. HSE06 has only the charges that r²SCAN makes stable, or nearly so, in or near its gap, at the core or in the crystal. The core's are given only within the window in which the clean core stays neutral, as judged by the clean array's bands and by opening a bond to trap two carriers. Here it's narrowed by a deeper trap, which separate runs found by relaxing a guest's charged form without the guest.", "r²SCAN": {"crystal's_gap": 2.61, "in_the_perfect_crystal": {"+1/0": 1.78, "0/−1": 2.43}, "window": [0.44, 1.7], "at_the_core": {"+1/0": 0.66, "0/−1": 1.33}, "binding_eV_with_the_Fermi_level_at_the_window's_ends": [0.8, 2.22]}, "HSE06": {"crystal's_gap": 3.14, "in_the_perfect_crystal": {"+1/0": 2.09, "0/−1": 2.82}, "window": [0.46, 2.39], "at_the_core": {"+1/0": 1.29, "0/−1": 1.69}, "binding_eV_with_the_Fermi_level_at_the_window's_ends": [0.79, 2.29]}}, "by_place": {"about": "r²SCAN's binding at each unlike place that it relaxed, with the charge 0 there and in the perfect crystal. The crystal has hexagonal and cubic sites, and the reference is the lower, so a place of the other sort includes their difference.", "columns": ["x from the core's middle (Å)", "y", "the clean site's volume (% over the crystal's)", "nearest atoms", "binding (eV)"], "rows": [[-1.4, 0.2, 9.1, "4 C at 2.04–2.15 Å", 1.93], [-1.6, 0.3, -1.4, "4 C at 1.89–2.10 Å", 1.61], [1.5, 0.3, 11.6, "4 C at 2.07–2.11 Å", 1.3], [-1.6, 0.2, 9.1, "4 C at 2.07–2.11 Å", 1.24], [-0.3, 2.6, 4.2, "4 C at 2.07–2.14 Å", 0.92], [-0.4, 2.7, 6.1, "4 C at 2.06–2.13 Å", 0.87], [1.6, 0.4, 1.2, "4 C at 2.00–2.09 Å", 0.28], [-8.6, 7.7, -0.7, "4 C at 2.04–2.12 Å", 0.08, "between the dislocations"], [-4.4, 0.3, -3.1, "4 C at 2.00–2.11 Å", -0.19]]}, "structures_in_r²SCAN": {"about": "Of the main states. Atoms are given in Å from the guest, with z along the line, and at the core y normal to (0001). The crystal's nearest neighbours are 1.89 Å apart. A Löwdin charge depends on its basis, and suits only a comparison of the two places.", "clean_core": {"period_ang": 6.16, "in_6.16_ang_of_line": {"rings_of_3_4_5_or_7_atoms": {"5": 3}, "atoms_without_their_four_usual_neighbours": {"C bonded to 1 C and 3 Si": 2}}, "shortest_and_longest_bonds_ang": {"Si–C": [1.81, 1.98], "C–C": [1.74, 1.74]}, "least_and_greatest_bond_angle_deg": [89, 128]}, "at_the_core": {"ang_from_the_core's_middle": 1.4, "side": "level with its middle", "clean_site's_Voronoi_volume_percent_over_the_crystal's": 9.1, "clean_site's_neighbours": {"C": 4}, "electron's_potential_energy_at_the_clean_site_over_the_far_atoms'_eV": -0.16, "nearest_atoms": "4 C at 2.04–2.15 Å", "ang_off_its_site": 0.33, "host_atoms_that_moved_over_0.3_bonds": 2, "Lowdin_charge_e": 1.25, "moment_added_to_the_cell_muB": 1.0, "guest's_Hirshfeld_moment_muB": 0.01, "atoms": ["Nb 0.00 0.00 0.00", "C 0.05 2.03 0.21", "C -1.25 -0.64 1.48", "C -1.17 -0.63 -1.68", "C 1.52 -0.82 -1.28", "C 1.30 -0.67 2.17", "Si -0.18 0.05 2.95", "Si 1.47 -2.58 -0.59", "Si 1.00 2.54 -1.32", "Si -1.22 -2.50 1.27", "Si -0.21 0.02 -3.13", "C -0.33 -3.11 -0.32", "Si -1.80 2.59 0.10", "Si 3.09 0.03 -0.90", "Si -2.92 0.09 1.45", "Si -2.87 0.07 -1.61", "Si 1.00 2.58 1.81", "Si -1.21 -2.50 -1.83", "C 1.44 -0.76 -2.94"]}, "in_the_perfect_crystal": {"nearest_atoms": "4 C at 2.02–2.04 Å", "ang_off_its_site": 0.07, "host_atoms_that_moved_over_0.3_bonds": 0, "Lowdin_charge_e": 1.23, "moment_added_to_the_cell_muB": 0.0, "charge_correction_eV": 0.08, "atoms": ["Nb 0.00 0.00 0.00", "C 0.97 -0.60 1.67", "C 0.97 -0.60 -1.67", "C -1.93 -0.60 0.00", "C 0.00 2.04 0.00", "C 0.00 -3.04 0.00", "Si 0.91 -2.49 -1.57", "Si 0.91 -2.49 1.57", "Si -1.82 -2.49 0.00", "Si -0.01 0.07 -3.13", "Si -0.01 0.07 3.13", "Si -2.71 0.07 1.57", "Si -2.71 0.07 -1.57", "Si 2.72 0.07 1.56", "Si 2.72 0.07 -1.56", "Si -0.90 2.61 1.56", "Si -0.90 2.61 -1.56", "Si 1.81 2.61 0.00"]}}, "notes_on_the_results": {"doubts": ["Atoms over two bonds from the defect moved by up to 0.7 Å, so the core has shifted or been rebuilt, and the value holds for one defect in each 12 Å of line."]}, "run_times": ["r²SCAN relaxation of the host alone in the dipole's cell, with a search for lower electronic states, in our DFT code (896 atoms): 552 s on 32 vCPUs (AMD EPYC).", "a search of a defect's sites and shapes, with the learned potential PET-MAD, 2 runs (896 atoms): 282 to 344 s each on 16 vCPUs (AMD EPYC).", "r²SCAN relaxation of the defect in the dipole's cell, with a search for lower electronic states, in our DFT code, 23 runs (896 atoms): 44 to 249 s each on one H100.", "relaxations with a learned potential, and not DFT, 7 runs (896 atoms): 8 to 26 s each on one shared H100.", "r²SCAN relaxation of the host after the guest has left, in the dipole's cell, with a search for lower electronic states, in our DFT code, 6 runs (896 atoms): 32 to 41 s each on one H100.", "HSE06 single point of the defect in the dipole's cell, with a search for lower electronic states, in our DFT code, 4 runs (896 atoms): 72 to 107 s each on one H100.", "HSE06 single point of the host alone in the dipole's cell, with a search for lower electronic states, in our DFT code (896 atoms): 57 s on one H200.", "r²SCAN relaxation of carriers that the clean core traps, in the dipole's cell, with a search for lower electronic states, in our DFT code, 2 runs (896 atoms): 652 to 792 s each on 32 vCPUs (AMD EPYC).", "HSE06 single point of carriers that the clean core traps, in the dipole's cell, with a search for lower electronic states, in our DFT code (896 atoms): 57 s on one H200.", "dielectric-dependent r²SCAN hybrid single point of the defect in the dipole's cell, with a search for lower electronic states, in our DFT code (896 atoms): 96 s on one H100.", "dielectric-dependent r²SCAN hybrid single point of the host alone in the dipole's cell, with a search for lower electronic states, in our DFT code (896 atoms): 78 s on one H200.", "r²SCAN relaxation of the host alone in the perfect supercell, with a search for lower electronic states, in our DFT code (896 atoms): 455 s on 32 vCPUs (AMD EPYC).", "r²SCAN relaxation of the defect in the perfect supercell, with a search for lower electronic states, in our DFT code, 6 runs (896 atoms): 40 to 255 s each on one H100.", "HSE06 single point of the defect in the perfect supercell, with a search for lower electronic states, in our DFT code, 3 runs (896 atoms): 67 to 136 s each on one H100.", "HSE06 single point of the host alone in the perfect supercell, with a search for lower electronic states, in our DFT code (896 atoms): 61 s on one H200.", "dielectric-dependent r²SCAN hybrid single point of the defect in the perfect supercell, with a search for lower electronic states, in our DFT code (896 atoms): 91 s on one H100.", "dielectric-dependent r²SCAN hybrid single point of the host alone in the perfect supercell, with a search for lower electronic states, in our DFT code (896 atoms): 88 s on one H100."]}